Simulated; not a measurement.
{"formula": "ScMg3Cu8", "space_group": "P3m1", "property": "Bader charges", "method": {"name": "r²SCAN, with Bader's analysis of the density", "program": "our DFT code", "known_error": "In our tests on over 100 crystals, our DFT code's and VASP's mean charges of an element differed by 0.01 e in the median, and by about 0.3 e at most, in perchlorates, where our DFT code's match a calculation with all the electrons."}, "notes": ["A Bader charge is not an oxidation state: in a salt it's usually smaller, and in an alloy it also counts how the atoms share the space.", "Our own script averages the atoms' charges, and gives any maximum of the density on a bond between two like atoms of a non-metal or metalloid to those atoms.", "Electrons between the atoms, as in an electride, count as an atom's unless the density has a maximum there."], "values": {"mean_charges_e": {"Sc": 1.52, "Mg": 1.56, "Cu": -0.77}, "mean_basin_volumes_Å3": {"Sc": 11.6, "Mg": 6.1, "Cu": 17.5}}, "structure": {"cell": {"a": 4.942, "c": 8.035}, "sites": [["Sc", "1a", 0, 0, 0], ["Mg", "1a", 0, 0, 0.3818], ["Mg", "1b", "1/3", "2/3", 0.4959], ["Mg", "1b", "1/3", "2/3", 0.8659], ["Cu", "1c", "2/3", "1/3", 0.4329], ["Cu", "1c", "2/3", "1/3", 0.9362], ["Cu", "3d", 0.4972, 0.5028, 0.1858], ["Cu", "3d", 0.8347, 0.1653, 0.6864]], "relaxed_in": "r²SCAN", "starting_structure": "a calculated one from the Alexandria database"}, "ground_state": {"method": "r²SCAN", "program": "our DFT code", "energy_above_hull_meV_per_atom": 7, "magnetic_order": "none"}, "run_times": {"this_property": ["Our DFT code, r²SCAN single point with Bader charges (12 atoms, 600 k-points): 98 s on 4 vCPUs (Intel Xeon)."]}}